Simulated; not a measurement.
{"molecule": "Cu(nacnac)(SMe2)", "what": "How (dimethyl sulfide)(N,N'-dimethyl-2,4-pentanediiminato)copper ionises, takes up an electron and breaks into ions, in the gas", "formula": "C9H19CuN2S", "ligands": {"nacnac": "N,N'-dimethyl-2,4-pentanediiminato", "SMe2": "dimethyl sulfide"}, "about": "Each species is calculated as one molecule in vacuum, in its lowest form found. Molecules are chosen to fill series, and some have never been made.", "series": ["The ions of Cu(SMe2)X, in the gas", "The ions of Cu(nacnac)L (L neutral), in the gas", "Ions by the loss of X from Cu(SMe2)X, in the gas", "Ions by the loss of nacnac from Cu(nacnac)L (L neutral), in the gas", "Ions by the loss of SMe2 from Cu(SMe2)X, in the gas", "Ions by the loss of L from Cu(nacnac)L (L neutral), in the gas"], "method": {"program": "PySCF 2.15.1, with density fitting. Our own code converges most of its orbitals, by direct minimisation, moves the atoms, and does some of its sums in a faster order.", "structures": "Relaxed in ωB97X-D3(BJ) and def2-TZVP (def2-SVP on C and H past 12 atoms), with core potentials beyond Kr, and with diffuse s and p functions for an anion. Differences of its forces gave the harmonic vibrations. Hirshfeld's charges and spins rest on spherical, spin-restricted Hartree–Fock atoms in their ground configurations, with fractional fillings.", "search": "A neutral's shapes, conformers and spins were searched with the learned potential OrbMol-v2, and then with DFT. Each ion was relaxed in its likely spins, first in def2-SVP, from the neutral's structure, from forms that the potential proposed and, with up to 8 atoms, from stretched and bent ones. It's the lowest form that any start reached, even if its bonds changed. Other isomers weren't searched for, and may lie lower. DFT then also relaxed Cu(nacnac)(SMe2)⁻ and Cu(SMe2)⁻ from the potential's forms with an S–C bond of the dimethyl sulfide broken. No neutral had such a start, so an affinity to one of those forms includes the energy of its change of bonds. Whatever its spin, such a further form is given only if, with the shared terms, it's over 0.05 eV below the first in ωB97M-V, and below it in another functional too.", "energies": "Differences of single points on those structures, with all electrons and scalar relativity (X2C), in x2c-TZVPPall with diffuse s, p and d functions (on H, x2c-TZVPall with a diffuse s). Each electronic state is the lowest found in ωB97X-D3(BJ), and the other methods start from it. Open shells are unrestricted, and so is a singlet where that was found to lower it. The main method is ωB97M-V, whose VV10 term is added after convergence, and B2GP-PLYP is a double hybrid. Each species has the spin that is lowest in ωB97M-V, unless all three other functionals put another lower. PBE0, and r²SCAN more so, tend to spread a hole or an extra electron too widely, which makes such ions too stable. An anion counts only if it holds its electron, in ωB97M-V and at its own structure, since the energy of one that doesn't depends on the basis.", "shared_terms": "Every method's value includes the same spin–orbit shift, from two-component X2C with Boettger's screening, in a split-valence basis, with 30% exact and 70% non-collinear Slater exchange, whose spin part is scaled where a transition metal's spin would otherwise change. In tests that scaling itself lowered a state by up to 0.14 eV (2% of an ionisation energy), and which states had it isn't recorded. The shift can also miss much of a degenerate level's lowering, which matters most in small radicals of heavy metals. Adiabatic values and thresholds are for 0 K, with the same unscaled zero-point energies. Vertical ones have none. An affinity is positive where the anion lies below the neutral.", "neutrals_whose_search_was_refined_in_PBE0-D3(BJ)_in_dft": ["Cu(nacnac)(SMe2)", "nacnac", "Cu(nacnac)", "Me2S"]}, "checks_against_measurements": ["On 24 measured vertical ionisation energies of transition metals' compounds (d⁰ and d¹⁰ halides and oxides, metallocenes and two carbonyls), ωB97M-V is off by a mean of 0.22 eV (2.3%), which passes the limit of 5% that was set beforehand, as do its trends. It had no case like this one, so this counts as unchecked.", "On 23 measured adiabatic ionisation energies of transition metals' compounds (small oxides, carbonyls, Cp compounds and three monofluorides), ωB97M-V is off by a mean of 0.22 eV (2.9%), which passes the limit of 5% that was set beforehand, as do its trends. It had no case like this one, so this counts as unchecked.", "On 36 measured adiabatic electron affinities of transition metals' compounds (mostly oxides and carbonyls, with only two halides), ωB97M-V is off by a mean of 0.20 eV (9.8%), which passes the limit of 12% that was set beforehand, as do its trends. It had no case like this one, so this counts as unchecked.", "On 14 measured vertical detachment energies (two thirds of them of metal halides' closed-shell anions), ωB97M-V is off by a mean of 0.13 eV (2.7%), but that is too few to judge. It gave no value for 1 more. Its mean signed error is -2.0%, and its largest is 0.22 eV. Its differences between related molecules are 17% off, and 5 of the 5 that are clearly not zero have the right sign. The other methods' mean errors are PBE0-D3(BJ) 11.1% on 14, r²SCAN-D4 15.0% on 14, B2GP-PLYP-D3(BJ) 5.4% on 14, CCSD(T) 1.2% on 14.", "On 16 measured thresholds of dissociative ionisation (of halomethanes, three hydrides and three carbonyls), ωB97M-V is off by a mean of 0.25 eV (2.1%), which passes the limit of 3% that was set beforehand, as do its trends. It had no case like this one, so this counts as unchecked.", "Vertical affinities and the other thresholds have no check of their own."], "check_of_the_search": "120 of these molecules, of up to 25 atoms, were drawn at random and calculated again from other starts, with twice the search. Of 63 main-group ones, 59 kept their ionisation energies and adiabatic affinity within 0.05 eV (about 0.5% of an ionisation energy), and in 1 a value changed by over 0.2 eV or only one search found the ion. Of 57 with a transition metal, 54 kept their ionisation energies and adiabatic affinity within 0.05 eV (about 0.5% of an ionisation energy), and in none a value changed by over 0.2 eV or only one search found the ion.", "check_in_a_second_code": "Psi4 1.11 repeated ωB97M-V's single points for 56 small molecules drawn at random, from its own first guess and with no search for the electronic state. Of 99 adiabatic ionisation energies and affinities, 88 agree within 0.02 eV (about 0.2% of an ionisation energy, or 1% of an affinity), and 9 differ by over 0.1 eV. In 8 of those Psi4's total energies are the higher, as they would be if it stopped in a higher state. The median difference is 0.3 meV. ", "doubts": ["Some of these results are doubtful; see the notes after them."], "ionisation": {"vertical_ionisation_energy": {"eV": {"ωB97M-V": 6.22, "PBE0-D3(BJ)": 6.12, "r²SCAN-D4": 6.07, "B2GP-PLYP-D3(BJ)": 6.4}, "agreement": "They agree on its sign, and span 0.33 eV (5% of ωB97M-V's).", "of_which_eV": {"spin–orbit": 0.0}}, "adiabatic_ionisation_energy": {"eV": {"ωB97M-V": 6.07, "PBE0-D3(BJ)": 6.0, "r²SCAN-D4": 5.97, "B2GP-PLYP-D3(BJ)": 6.26}, "agreement": "They agree on its sign, and span 0.29 eV (5% of ωB97M-V's).", "of_which_eV": {"zero-point": -0.03, "spin–orbit": 0.0}}, "the_ion's_relaxation_from_the_neutral's_structure_in_ωB97M-V_eV": -0.12, "the_orbital_that_is_emptied_in_ωB97M-V": {"percent_on": {"N 2p": 46, "C 2p": 42, "H 1s": 5}, "rms_radius_Å": 2.1, "without_that_electron_it_is_a": "doublet"}}, "attachment": {"adiabatic_electron_affinity": {"the_ion_is": "rearranged", "eV": {"ωB97M-V": 0.6, "PBE0-D3(BJ)": 0.56, "r²SCAN-D4": 0.76, "B2GP-PLYP-D3(BJ)": -0.25}, "agreement": "They disagree on its sign, and span 1.01 eV (168% of ωB97M-V's).", "of_which_eV": {"zero-point": 0.14, "spin–orbit": 0.0}}, "anion's_vertical_detachment_energy": {"the_ion_is": "rearranged", "eV": {"ωB97M-V": 2.38, "PBE0-D3(BJ)": 2.11, "r²SCAN-D4": 1.78, "B2GP-PLYP-D3(BJ)": 1.17}, "agreement": "They agree on its sign, and span 1.21 eV (51% of ωB97M-V's).", "of_which_eV": {"spin–orbit": 0.0}}, "the_extra_electron's_orbital_in_the_relaxed_anion_in_ωB97M-V": {"percent_on": {"C 2p": 29, "Cu 3d": 28, "S 3p": 23, "N 2p": 10}, "rms_radius_Å": 2.1, "without_that_electron_it_is_a": "singlet"}, "notes": ["At the neutral's structure, Cu(nacnac)(SMe2)⁻ isn't bound in these calculations, so no vertical affinity is given.", "Cu(nacnac)(SMe2)⁻ has 1 stretched or broken C–S bond (3.32 Å) and 1 new Cu–C contact at a bonding distance (2.01 Å).", "A spectrum is unlikely to show the adiabatic value, since that form is so unlike the neutral, and a barrier may lie between them.", "In ωB97M-V a doublet form of Cu(nacnac)(SMe2)⁻ with its dimethyl sulfide whole, in loosely held pieces, lies 1.36 eV higher at 0 K, and gives an affinity of -0.76 eV. In the search's def2-SVP, the lowest form with the neutral's bonds is a doublet 1.8 eV above the lowest of all, and may not be a minimum.", "With its dipole of 3.5 D in ωB97M-V, the neutral may hold an electron very weakly at its own structure, farther out than these bases reach."]}, "breaking": {"a_threshold_is": "The least energy that an electron has to bring, for two parts at rest in their lowest forms. An ion can appear later than that, since no barrier or rate of breaking is calculated, and attachment happens only at the molecule's resonances, which aren't calculated either. A negative threshold means that the step gives out energy. To break a bond into neutrals or an ion pair, an electron usually has to excite the molecule first, which can take several eV more than the energy given. Only the breaks that are listed were calculated, and another, such as one within a ligand or the loss of H2 or HX, may need less.", "breaks": [{"parts": [{"species": "Cu(SMe2)", "name": "(dimethyl sulfide)copper", "spins": {"Cu(SMe2)": "doublet", "Cu(SMe2)⁺": "singlet", "Cu(SMe2)⁻": "singlet"}, "in_ωB97M-V_eV": {"adiabatic ionisation energy": 5.53, "adiabatic electron affinity, to Cu(SMe2)⁻ (rearranged)": 3.22}, "notes": ["Cu(SMe2)⁻ has 1 stretched or broken C–S bond (4.16 Å) and 1 new Cu–C contact at a bonding distance (1.96 Å).", "In ωB97M-V a singlet form of Cu(SMe2)⁻ with its dimethyl sulfide whole, in loosely held pieces, lies 2.37 eV higher at 0 K, and gives an affinity of 0.85 eV."]}, {"species": "nacnac", "name": "the neutral radical of the N,N'-dimethyl-2,4-pentanediiminato ligand", "spins": {"nacnac": "doublet", "nacnac⁺": "singlet", "nacnac⁻": "singlet"}, "in_ωB97M-V_eV": {"adiabatic ionisation energy, to nacnac⁺ (rearranged)": 4.39, "adiabatic electron affinity": 1.7}, "notes": ["nacnac⁺ has 1 new N–N contact at a bonding distance (1.36 Å).", "In the search's def2-SVP, the lowest form with the neutral's bonds is a singlet 3.6 eV higher, which may not be a minimum."]}], "thresholds": [{"bond dissociation energy at 0 K": "Cu(nacnac)(SMe2) → Cu(SMe2) + nacnac", "eV": {"ωB97M-V": 3.96, "PBE0-D3(BJ)": 3.88, "r²SCAN-D4": 4.06, "B2GP-PLYP-D3(BJ)": 4.34}, "agreement": "They agree on its sign, and span 0.46 eV (12% of ωB97M-V's).", "of_which_eV": {"zero-point": -0.13, "spin–orbit": 0.0}}, {"dissociative ionisation": "e⁻ + Cu(nacnac)(SMe2) → Cu(SMe2)⁺ + nacnac + 2 e⁻", "eV": {"ωB97M-V": 9.49, "PBE0-D3(BJ)": 9.54, "r²SCAN-D4": 9.9, "B2GP-PLYP-D3(BJ)": 9.94}, "agreement": "They agree on its sign, and span 0.45 eV (5% of ωB97M-V's).", "of_which_eV": {"zero-point": -0.11, "spin–orbit": 0.0}, "dissociation_energy_of_Cu(nacnac)(SMe2)⁺_into_these_in_ωB97M-V_eV": 3.42}, {"dissociative ionisation": "e⁻ + Cu(nacnac)(SMe2) → Cu(SMe2) + nacnac⁺ (rearranged) + 2 e⁻", "eV": {"ωB97M-V": 8.35, "PBE0-D3(BJ)": 8.21, "r²SCAN-D4": 8.61, "B2GP-PLYP-D3(BJ)": 8.59}, "agreement": "They agree on its sign, and span 0.40 eV (5% of ωB97M-V's).", "of_which_eV": {"zero-point": 0.05, "spin–orbit": 0.0}, "dissociation_energy_of_Cu(nacnac)(SMe2)⁺_into_these_in_ωB97M-V_eV": 2.28}, {"dissociative attachment": "e⁻ + Cu(nacnac)(SMe2) → Cu(SMe2)⁻ (rearranged) + nacnac", "eV": {"ωB97M-V": 0.73, "PBE0-D3(BJ)": 0.86, "r²SCAN-D4": 0.82, "B2GP-PLYP-D3(BJ)": 1.07}, "agreement": "They agree on its sign, and span 0.34 eV (47% of ωB97M-V's).", "of_which_eV": {"zero-point": -0.26, "spin–orbit": 0.0}, "dissociation_energy_of_Cu(nacnac)(SMe2)⁻_into_these_in_ωB97M-V_eV": 1.33}, {"dissociative attachment": "e⁻ + Cu(nacnac)(SMe2) → Cu(SMe2) + nacnac⁻", "eV": {"ωB97M-V": 2.25, "PBE0-D3(BJ)": 2.23, "r²SCAN-D4": 2.39, "B2GP-PLYP-D3(BJ)": 2.49}, "agreement": "They agree on its sign, and span 0.26 eV (12% of ωB97M-V's).", "of_which_eV": {"zero-point": -0.14, "spin–orbit": 0.0}, "dissociation_energy_of_Cu(nacnac)(SMe2)⁻_into_these_in_ωB97M-V_eV": 2.85}, {"ion pair": "e⁻ + Cu(nacnac)(SMe2) → Cu(SMe2)⁻ (rearranged) + nacnac⁺ (rearranged) + e⁻", "eV": {"ωB97M-V": 5.13, "PBE0-D3(BJ)": 5.19, "r²SCAN-D4": 5.38, "B2GP-PLYP-D3(BJ)": 5.32}, "agreement": "They agree on its sign, and span 0.25 eV (5% of ωB97M-V's).", "of_which_eV": {"zero-point": -0.08, "spin–orbit": 0.0}}]}, {"parts": [{"species": "Cu(nacnac)", "name": "(N,N'-dimethyl-2,4-pentanediiminato)copper", "spins": {"Cu(nacnac)": "singlet", "Cu(nacnac)⁺": "doublet"}, "in_ωB97M-V_eV": {"adiabatic ionisation energy": 6.65}, "notes": ["The lowest form found of Cu(nacnac)⁻ doesn't hold its electron in ωB97M-V."]}, {"species": "Me2S", "name": "dimethyl sulfide", "spins": {"Me2S": "singlet", "Me2S⁺": "doublet"}, "in_ωB97M-V_eV": {"adiabatic ionisation energy": 8.57}, "notes": ["No form of Me2S⁻ was found that holds its electron and lies less than 1 eV above Me2S, in ωB97X-D3(BJ) and without zero-point energy."]}], "thresholds": [{"bond dissociation energy at 0 K": "Cu(nacnac)(SMe2) → Cu(nacnac) + Me2S", "eV": {"ωB97M-V": 0.94, "PBE0-D3(BJ)": 1.02, "r²SCAN-D4": 1.16, "B2GP-PLYP-D3(BJ)": 1.03}, "agreement": "They agree on its sign, and span 0.22 eV (23% of ωB97M-V's).", "of_which_eV": {"zero-point": -0.04, "spin–orbit": 0.0}}, {"dissociative ionisation": "e⁻ + Cu(nacnac)(SMe2) → Cu(nacnac)⁺ + Me2S + 2 e⁻", "eV": {"ωB97M-V": 7.59, "PBE0-D3(BJ)": 7.64, "r²SCAN-D4": 7.82, "B2GP-PLYP-D3(BJ)": 7.9}, "agreement": "They agree on its sign, and span 0.31 eV (4% of ωB97M-V's).", "of_which_eV": {"zero-point": -0.07, "spin–orbit": 0.0}, "dissociation_energy_of_Cu(nacnac)(SMe2)⁺_into_these_in_ωB97M-V_eV": 1.52}, {"dissociative ionisation": "e⁻ + Cu(nacnac)(SMe2) → Cu(nacnac) + Me2S⁺ + 2 e⁻", "eV": {"ωB97M-V": 9.5, "PBE0-D3(BJ)": 9.46, "r²SCAN-D4": 9.54, "B2GP-PLYP-D3(BJ)": 9.55}, "agreement": "They agree on its sign, and span 0.09 eV (1% of ωB97M-V's).", "of_which_eV": {"zero-point": -0.08, "spin–orbit": 0.0}, "dissociation_energy_of_Cu(nacnac)(SMe2)⁺_into_these_in_ωB97M-V_eV": 3.44}]}], "notes": ["In ωB97M-V the lowest dissociative ionisation here is e⁻ + Cu(nacnac)(SMe2) → Cu(nacnac)⁺ + Me2S + 2 e⁻, at 7.59 eV. It's the lowest in the other methods too.", "In ωB97M-V the lowest dissociative attachment here is e⁻ + Cu(nacnac)(SMe2) → Cu(SMe2)⁻ (rearranged) + nacnac, at 0.73 eV. It's the lowest in the other methods too.", "Of the thresholds given, the lowest whose ion keeps its own bonds is e⁻ + Cu(nacnac)(SMe2) → Cu(SMe2) + nacnac⁻, at 2.25 eV."]}, "structures": [{"species": "Cu(nacnac)(SMe2)", "spin": "singlet", "in_ωB97X-D3(BJ)": {"parts": [{"part": "Cu", "count": 1, "Hirshfeld_charge_e": 0.28}, {"part": "nacnac", "count": 1, "distances_Å": {"Cu–N": [1.948, 1.952]}, "Hirshfeld_charge_e": -0.41}, {"part": "SMe2", "count": 1, "distances_Å": {"Cu–S": 2.195}, "Hirshfeld_charge_e": 0.13}], "angles_degrees": {"N–Cu–N": [102], "N–Cu–S": [126, 131]}, "zero_point_energy_eV": 7.423, "atoms_Å": "Cu 0.000 0.000 0.000; C 1.135 -0.698 4.057; C 1.007 -0.153 2.645; N 0.131 -0.697 1.819; C -0.695 -1.791 2.306; C 1.861 0.929 2.322; C 1.982 1.677 1.128; C 2.996 2.808 1.157; N 1.288 1.461 0.023; C 1.521 2.329 -1.121; H 1.378 -1.772 4.044; H 0.186 -0.589 4.606; H 1.918 -0.173 4.617; H -0.105 -2.691 2.562; H -1.284 -1.520 3.202; H -1.414 -2.078 1.526; H 2.522 1.246 3.130; H 3.763 2.669 0.378; H 3.499 2.867 2.130; H 2.509 3.776 0.959; H 2.563 2.286 -1.487; H 1.291 3.389 -0.908; H 0.871 2.016 -1.950; C -0.937 -2.587 -1.623; S -1.235 -0.814 -1.621; C -0.484 -0.394 -3.201; H -1.449 -3.060 -2.474; H 0.141 -2.800 -1.662; H -1.345 -2.988 -0.686; H -0.614 0.687 -3.344; H 0.589 -0.630 -3.197; H -0.990 -0.929 -4.017"}}, {"species": "Cu(nacnac)(SMe2)⁺", "spin": "doublet", "⟨S²⟩_in_ωB97M-V": 0.79, "starts_relaxed": {"by the learned potential": 26, "by DFT": 4}, "in_ωB97X-D3(BJ)": {"parts": [{"part": "Cu", "count": 1, "Hirshfeld_charge_e": 0.33, "Hirshfeld_spin": 0.05}, {"part": "nacnac", "count": 1, "distances_Å": {"Cu–N": [1.995, 2.0]}, "Hirshfeld_charge_e": 0.43, "Hirshfeld_spin": 0.94}, {"part": "SMe2", "count": 1, "distances_Å": {"Cu–S": 2.201}, "Hirshfeld_charge_e": 0.24, "Hirshfeld_spin": 0.0}], "angles_degrees": {"N–Cu–N": [97], "N–Cu–S": [130, 132]}, "zero_point_energy_eV": 7.396, "atoms_Å": "Cu 0.000 0.000 0.000; C 1.304 -0.820 4.049; C 1.098 -0.219 2.678; N 0.129 -0.610 1.900; C -0.793 -1.629 2.389; C 2.017 0.822 2.284; C 2.046 1.707 1.144; C 3.084 2.805 1.166; N 1.209 1.580 0.153; C 1.266 2.547 -0.937; H 1.371 -1.917 3.991; H 0.454 -0.579 4.707; H 2.218 -0.442 4.524; H -0.288 -2.608 2.451; H -1.182 -1.384 3.390; H -1.640 -1.715 1.697; H 2.800 1.021 3.018; H 3.691 2.789 0.248; H 3.756 2.710 2.028; H 2.598 3.792 1.220; H 2.190 2.413 -1.524; H 1.247 3.584 -0.566; H 0.406 2.399 -1.600; C -0.943 -2.684 -1.558; S -1.048 -0.895 -1.716; C -0.048 -0.637 -3.189; H -1.399 -3.154 -2.440; H 0.099 -3.012 -1.449; H -1.517 -2.969 -0.666; H -0.028 0.443 -3.386; H 0.976 -1.006 -3.043; H -0.519 -1.146 -4.041"}}, {"species": "Cu(nacnac)(SMe2)⁻", "spin": "doublet", "⟨S²⟩_in_ωB97M-V": 0.75, "starts_relaxed": {"by the learned potential": 22, "by DFT": 5}, "in_ωB97X-D3(BJ)": {"parts": [{"part": "Cu", "count": 1, "Hirshfeld_charge_e": 0.47, "Hirshfeld_spin": 0.56}, {"part": "nacnac", "count": 1, "distances_Å": {"Cu–N": [2.042, 2.059]}, "Hirshfeld_charge_e": -0.58, "Hirshfeld_spin": 0.1}, {"part": "SMe2", "count": 1, "distances_Å": {"Cu–S": 2.307}, "Hirshfeld_charge_e": -0.89, "Hirshfeld_spin": 0.34}], "angles_degrees": {"N–Cu–N": [91], "N–Cu–S": [98, 137]}, "zero_point_energy_eV": 7.286, "atoms_Å": "Cu 0.000 0.000 0.000; C 1.548 2.516 -3.280; C 0.805 2.062 -2.031; N 1.004 0.855 -1.558; C 1.940 -0.021 -2.240; C -0.068 3.015 -1.451; C -0.851 2.875 -0.275; C -1.646 4.108 0.133; N -0.921 1.786 0.452; C -1.757 1.800 1.643; H 1.360 1.830 -4.122; H 2.637 2.526 -3.107; H 1.238 3.527 -3.579; H 1.582 -0.331 -3.241; H 2.938 0.440 -2.370; H 2.068 -0.933 -1.644; H -0.126 3.982 -1.955; H -2.725 3.885 0.173; H -1.487 4.933 -0.573; H -1.351 4.448 1.139; H -2.818 2.015 1.409; H -1.422 2.549 2.386; H -1.701 0.816 2.125; C -0.383 -1.773 -0.861; S 0.469 -0.675 2.156; C 0.931 -2.420 2.036; H -1.211 -2.268 -0.322; H -0.684 -1.617 -1.915; H 0.488 -2.451 -0.843; H 0.095 -3.033 1.666; H 1.785 -2.571 1.357; H 1.217 -2.795 3.034"}}], "notes_on_the_results": {"doubts": ["The double hybrid lies 0.81 eV outside the other functionals' range for the adiabatic electron affinity (and over 0.6 eV for the anion's vertical detachment energy). Either side may be wrong, as where one determinant describes a species badly.", "In the reference determinant of B2GP-PLYP-D3(BJ), Cu(nacnac)(SMe2)⁺ is a mixture of spins (⟨S²⟩ is 0.92, against 0.75 for a pure doublet), which makes B2GP-PLYP-D3(BJ) less sure.", "In the reference determinant of B2GP-PLYP-D3(BJ), nacnac is a mixture of spins (⟨S²⟩ is 0.94, against 0.75 for a pure doublet), which makes B2GP-PLYP-D3(BJ) less sure.", "In the reference determinant of B2GP-PLYP-D3(BJ), Cu(nacnac)⁺ is a mixture of spins (⟨S²⟩ is 0.91, against 0.75 for a pure doublet), which makes B2GP-PLYP-D3(BJ) less sure.", "In the reference determinant of B2GP-PLYP-D3(BJ), Cu(nacnac)(SMe2)⁺ at the neutral's structure is a mixture of spins (⟨S²⟩ is 0.95, against 0.75 for a pure doublet), which makes B2GP-PLYP-D3(BJ) less sure."]}, "run_times": ["ωB97X-D3(BJ) relaxations of a neutral species, with its vibrations, and its single points in four functionals and with spin–orbit coupling, and its ions at that structure, its Hartree–Fock orbitals and its dipole in small fields, in PySCF, 2 runs (23 to 32 atoms): 1,128 to 2,112 s each on 16 vCPUs (AMD EPYC).", "search over the ions' shapes, conformers and spins, with the learned potential OrbMol-v2, 5 runs (9 to 32 atoms): 30 to 385 s each on 4 vCPUs (AMD EPYC).", "ωB97X-D3(BJ) relaxations of a cation, with its vibrations, and its single points in four functionals and with spin–orbit coupling, in PySCF, 2 runs (23 to 32 atoms): 1,059 to 4,342 s each on 16 vCPUs (AMD EPYC).", "ωB97X-D3(BJ) relaxations of an anion, with its vibrations, and its single points in four functionals and with spin–orbit coupling, in PySCF, 2 runs (32 atoms): 4,542 to 5,351 s each on 16 vCPUs (AMD EPYC, Intel Xeon).", "search over shapes, conformers and spins, with the learned potential OrbMol-v2 (10 atoms): 18 s on 4 vCPUs (AMD EPYC).", "ωB97X-D3(BJ) relaxations of a neutral species, with its vibrations, and its single points in four functionals and with spin–orbit coupling, and its ions at that structure, its Hartree–Fock orbitals and its dipole in small fields, in PySCF, 2 runs (9 to 10 atoms): 157 to 875 s each on 4 vCPUs (AMD EPYC).", "ωB97X-D3(BJ) relaxations of a cation, with its vibrations, and its single points in four functionals and with spin–orbit coupling, in PySCF, 2 runs (9 to 10 atoms): 149 to 351 s each on 4 vCPUs (AMD EPYC).", "ωB97X-D3(BJ) relaxations of an anion, with its vibrations, and its single points in four functionals and with spin–orbit coupling, in PySCF, 2 runs (10 atoms): 340 to 882 s each on 4 vCPUs (AMD EPYC).", "ωB97X-D3(BJ) relaxations of a neutral species, with its vibrations, and its single points in four functionals and with spin–orbit coupling, and its ions at that structure, its Hartree–Fock orbitals and its dipole in small fields, in PySCF (22 atoms): 1,547 s on 8 vCPUs (AMD EPYC).", "ωB97X-D3(BJ) relaxations of a cation, with its vibrations, and its single points in four functionals and with spin–orbit coupling, in PySCF (22 atoms): 863 s on 8 vCPUs (AMD EPYC).", "ωB97X-D3(BJ) relaxations of an anion, with its vibrations, and its single points in four functionals and with spin–orbit coupling, in PySCF (22 atoms): 1,187 s on 8 vCPUs (AMD EPYC).", "ωB97X-D3(BJ) relaxations of an anion, in PySCF (23 atoms): 1,493 s on 16 vCPUs (AMD EPYC).", "ωB97X-D3(BJ) relaxations of an anion, in PySCF (9 atoms): 109 s on 4 vCPUs (AMD EPYC)."]}